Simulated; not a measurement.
{"formula": "ZrTiRu", "space_group": "Cmcm", "property": "orbital make-up of the electronic states", "method": {"name": "r²SCAN, with Löwdin's projections of the states", "program": "our DFT code", "known_error": "In our tests on 61 crystals, our DFT code and VASP agreed within 0.05 eV on a centre and 1 point on a share nine times in ten, but another choice of orbitals often changes a share by 10 to 60% of itself, and typically moves a centre by 0.1 eV, or by 0.3 for an early metal's d and 0.7 for a metal's p."}, "notes": ["Our DFT code projects the states on free atoms' orbitals, made orthogonal by Löwdin's method, and our own script averages over energy, so counts and shares are approximate.", "A shell's centre is the mean energy of the middle 80% of its filled states, over all its element's atoms, and its marks are the means around their 10% and 90% points. Its count includes its share of the bonds, so a formally empty shell has one too.", "Energies are from the Fermi level, and states are counted down to −12 eV, or −17 for Zr 4d and Ti 3d. A shell may have gaps between its marks, so its centre is a mean and needn't be a level. Weight in a distant band can pull a mark far out, and the centre too.", "Densities of states are of both spins, and are converged to about 5%, except beside narrow peaks and in dips. Those at the Fermi level are averaged over about 0.1 eV, so beside a steep edge they take in its tail.", "The rest of the states lies in shells that aren't named, such as most elements' outer s, or in no orbital, as between the atoms. Most metals' empty p shells aren't projected on, so their neighbours' counts and shares take in part of that weight."], "structure": {"cell": {"a": 3.208, "b": 13.995, "c": 4.608}, "sites": [["Zr", "4c", 0, 0.0824, 0.25], ["Ti", "4c", 0, 0.7668, 0.25], ["Ru", "4c", 0, 0.4151, 0.25]], "relaxed_in": "r²SCAN", "starting_structure": "a calculated one from the Alexandria database"}, "values": {"filled_shells": {"Zr 4d": {"electrons_per_atom": 3.0, "centre_eV": -2.42, "lower_mark_eV": -4.1, "upper_mark_eV": -0.5}, "Ti 3d": {"electrons_per_atom": 2.9, "centre_eV": -1.49, "lower_mark_eV": -3.3, "upper_mark_eV": -0.3}, "Ru 4d": {"electrons_per_atom": 7.4, "centre_eV": -2.73, "lower_mark_eV": -4.0, "upper_mark_eV": -1.5}}, "states_at_the_fermi_level_per_eV_per_atom": 0.75, "mean_states_per_eV_per_atom_in_ranges_from_the_fermi_level": {"−1.5 to 0 eV": 0.85, "−0.3 to 0 eV": 0.68, "0 to 0.3 eV": 0.65, "0 to 1.5 eV": 0.98}, "shares_at_the_fermi_level_percent": {"Ti 3d": 51, "Zr 4d": 23, "Ru 4d": 12, "the rest": 14}, "states_at_the_fermi_level_per_eV_per_atom_of_its_element": {"Zr 4d": 0.52, "Ti 3d": 1.14, "Ru 4d": 0.28}}, "ground_state": {"method": "r²SCAN", "program": "our DFT code", "energy_above_hull_meV_per_atom": 51, "magnetic_order": "none"}, "notes_on_the_results": {"notes": ["Within 1.5 eV of the Fermi level the density of states, per eV and atom and averaged over about 0.1 eV, is highest (1.66) at the upper end of that range. Within 1.5 eV of the Fermi level it is lowest (0.60) at +0.25 eV."]}, "run_times": {"this_property": ["Our DFT code, r²SCAN single point with density of states (6 atoms, 968 k-points, 6,174-point k-mesh for the density of states): 23 s on 16 vCPUs (AMD EPYC)."]}}